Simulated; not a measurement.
{"formula": "RhZn3", "space_group": "Pmmn", "property": "electric field gradients and quadrupole couplings", "method": {"name": "r²SCAN", "program": "dft", "known_error": "In our tests on 74 crystals, 83 quadrupole couplings of various elements lay typically 10% from the measured ones, and within 25% four times in five, though small ones can be far off."}, "notes": ["The gradients are for atoms at rest. Vzz is the tensor's principal value of largest size. A coupling is the size of eQVzz/h, for the isotope's tabulated quadrupole moment Q (Stone, IAEA, INDC(NDS)-0833, 2021). A site's number counts its element's sites in the structure's order."], "caution": "Some of these results are doubtful; see the notes after them.", "values": {"sites": {"Rh": {"Vzz_1e21_V_per_m2": -1.23, "asymmetry": 0.98}, "Zn1": {"Vzz_1e21_V_per_m2": 4.0, "asymmetry": 0.43, "Vzz_axis": "along c", "isotope": "67Zn", "quadrupole_coupling_size_MHz": 11.8, "highest_NQR_line_MHz": 3.42}, "Zn2": {"Vzz_1e21_V_per_m2": 2.82, "asymmetry": 0.57, "Vzz_axis": "at 27° to its shortest bond (to Zn)", "isotope": "67Zn", "quadrupole_coupling_size_MHz": 8.32, "highest_NQR_line_MHz": 2.36}}}, "structure": {"origin_choice": 2, "cell": {"a": 4.258, "b": 5.264, "c": 4.811}, "sites": [["Rh", "2a", 0.25, 0.25, 0.1625], ["Zn", "2b", 0.25, 0.75, 0.1468], ["Zn", "4e", 0.25, 0.0037, 0.6591]], "relaxed_in": "r²SCAN", "starting_structure": "a calculated one from the Open Quantum Materials Database"}, "ground_state": {"method": "r²SCAN", "program": "dft", "energy_above_hull_meV_per_atom": 26, "magnetic_order": "none"}, "notes_on_the_results": {"notes": ["At Rh, a coarser mesh of k-points may change the gradient by up to a quarter, or by 0.04 × 10²¹ V/m² where it is small.", "Where the asymmetry is near 1, Vzz's sign and axis say little.", "The remaining notes are on the crystal's structure and ground state.", "The crystal lies 26 meV per atom above another structure of this formula, one from Alexandria in space group I4/mmm."]}, "run_times": {"this_property": ["r²SCAN single point with electric field gradients, 2 runs (8 atoms): 12 s (1,760 k-points) and 24 s (3,696 k-points) on 16 vCPUs (Intel Xeon)."]}}